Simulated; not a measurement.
{"step": "CCHCHCHC* + O* → CCHCCHC* + OH*", "face": "Ru(0001)", "about": "Part of a network of reactions for the thermal atomic layer deposition of Ru on itself. The slab was cut from the crystal at rev-vdW-DF2's lattice (a = 2.711, c = 4.276 Å), and is 6.4 Å thick, with its lowest 50% of atoms held. In rev-vdW-DF2's tests of this slab with Cl, CO and an adatom, a finer k-mesh than the energies' moved an energy of adsorption by up to 0.01 eV (0.5%), a wider cell (where the site was the same) by 0.01 eV (0.6%), and more held layers by 0.07 eV (3.3%), where the percentages are of those energies' mean size.", "method": "Plane-wave PAW DFT in our DFT code. rev-vdW-DF2 made the structures and vibrations, from starts that learned potentials proposed, and r²SCAN+rVV10, optB88-vdW and RPBE are single points on those structures. optB88-vdW is close kin to rev-vdW-DF2, so their agreement shows little, and RPBE has no dispersion, so it binds large fragments too weakly. A star marks what is adsorbed. Each fragment is alone in its cell on a clean face, where a film that grows is crowded and rough. Energies are electronic, with no zero-point energy unless they say so. The slab is Ru64, with its lowest 32 atoms held, in a cell of 1.02 nm² by 22.5 Å, with a dipole correction. Its k-mesh is 2×2 shifted for structures and 3×3 shifted for energies, which are extrapolated from a Gaussian smearing of 0.2 eV. Each energy had a search for lower electronic states. rev-vdW-DF2's also tested for a magnet, and the other methods have spin only where it found one. Wavenumbers are with the slab held still, so by the reduced mass the stretch of a bond to one of its atoms is too low, by up to about half where that atom is much the lighter. Reactants and products are each at their lowest found, and apart, from runs that aren't among those timed here. Atoms count as bonded within 1.22 times the sum of their covalent radii plus 0.1 Å, and hollows of different stacking aren't told apart.", "search": "The learned potential PET-MAD began 18 scans and 40 guesses with the bonds half made, and refined the lowest, which it also tried at 24 other places. Another learned potential climbed from 32 copies of the lowest tops. DFT tried 4 of the lowest paths, and a lower one may exist. Moves between sites and conformers are taken to be faster than the step. One calculator jumped between all these structures, which is the likely cause of any warning on its trajectory's energy.", "known_errors": ["Against 15 barriers of small molecules on Ru, Rh, Ir and NiAl, derived from measurements (three are those of functionals that match molecular beams, one of them RPBE), the mean absolute error was 0.41 eV (46% of the mean size) in rev-vdW-DF2, 0.50 (55%) in r²SCAN+rVV10, 0.35 (39%) in optB88-vdW and 0.16 (18%) in RPBE. On average rev-vdW-DF2 put the 7 from the gas 0.56 eV (77%) too low, the 5 splittings on the surface 0.29 eV (31%) too low and the 3 recombinations 0.28 eV (22%) too high. In rev-vdW-DF2, 29 differences between them of over 0.2 eV (0.87 on average) were 58% off, and 86% had the right sign. So rev-vdW-DF2 missed our pass mark (0.2 eV and 25%, with differences under 50% off and 85% right in sign). RPBE met it. Trends between faces are barely tested. No measured case had a halogen, a precursor or a large ligand, or was on Mo or a silicide.", "A random 162 steps were searched again on PET-MAD alone, about three times as hard and from another seed. In rev-vdW-DF2 its top was over 0.1 eV lower (about 14% of a typical barrier) in 24, and that much higher in 11. Only 10 of the lower ones were converged saddles that lead to the products, and those were at most 0.5 eV lower.", "As a test of the program alone, VASP made r²SCAN+rVV10 single points on the same structures for 1099 steps of smaller fragments without spin. Its barriers differed from our DFT code's by a mean 0.004 eV (0.6% of their mean size), and by at most 0.03."], "outcome": "The top is a saddle that was converged on DFT's forces, with a negative curvature along its mode. DFT relaxations from its two sides gave the structures before and after it. Those could stop at 0.05 eV/Å, so either may be a shelf and no true minimum.", "top_above_the_reactants_eV": {"rev-vdW-DF2": 2.49, "r²SCAN+rVV10": 2.64, "optB88-vdW": 2.54, "RPBE": 2.51, "range": "0.15 eV, 6% of their mean size (0.15 eV without RPBE)"}, "reaction_energy_eV": {"rev-vdW-DF2": 1.3, "r²SCAN+rVV10": 1.37, "optB88-vdW": 1.4, "RPBE": 1.36, "range": "0.10 eV, 7% of their mean size (0.10 eV without RPBE)", "signs": "agree"}, "rates": {"about": "By transition-state theory, at kT/h over the highest in free energy of the top and the two sides, with no tunnelling, diffusion or count of equivalent paths. Where two fragments meet, a constant is per site, and is to be multiplied by both coverages. The adsorbate's atoms vibrate harmonically on a rigid slab, with imaginary modes and those under 50 cm⁻¹ raised to that, which understates the entropy of what is loosely bound.", "°C": [200, 300, 400], "forward": {"rev-vdW-DF2_zero_point_change_to_the_top_eV": -0.15, "rev-vdW-DF2_prefactor_over_the_top_at_300_°C_per_s": "8.5e+12", "log10_rate_constant_per_s": {"rev-vdW-DF2": [-12.1, -7.7, -4.6], "r²SCAN+rVV10": [-13.7, -9.0, -5.7], "optB88-vdW": [-12.7, -8.1, -5.0], "RPBE": [-12.3, -7.9, -4.7], "range": [1.6, 1.3, 1.1], "range_without_RPBE": [1.6, 1.3, 1.1]}}, "backward": {"rev-vdW-DF2_zero_point_change_to_the_top_eV": -0.04, "rev-vdW-DF2_prefactor_over_the_top_at_300_°C_per_s": "4.3e+12", "log10_rate_constant_per_s": {"rev-vdW-DF2": [0.4, 2.6, 4.0], "r²SCAN+rVV10": [-0.3, 1.9, 3.5], "optB88-vdW": [0.9, 2.9, 4.4], "RPBE": [0.8, 2.9, 4.3], "range": [1.2, 1.0, 0.9], "range_without_RPBE": [1.2, 1.0, 0.9]}}}, "in_rev-vdW-DF2": {"apart": {"CCHCHCHC*": "C to 3 Ru (×2); C to 1 Ru (×2)", "O*": "O to 3 Ru", "CCHCCHC*": "C to 3 Ru (×3); C to 1 Ru (×2)", "OH*": "O to 3 Ru"}, "along_the_path": {"before": {"eV_against_the_top_on_the_structures_mesh": -2.42, "parting_C4–H5_Å": 1.09, "forming_H5–O9_Å": 3.36, "bonded": "C to 3 Ru (×2); C to 1 Ru (×2); O to 3 Ru"}, "top": {"eV_against_the_top_on_the_structures_mesh": 0.0, "parting_C4–H5_Å": 1.8, "forming_H5–O9_Å": 1.06, "bonded": "C to 3 Ru (×2); C to 1 Ru (×2); O to 2 Ru"}, "after": {"eV_against_the_top_on_the_structures_mesh": 0.0, "parting_C4–H5_Å": 2.17, "forming_H5–O9_Å": 1.01, "bonded": "C to 3 Ru (×2); C to 1 Ru (×2); O to 2 Ru"}}, "at_the_top": {"bonds_to_the_slab_Å": {"C1–Ru(s)": [2.01, 2.03, 2.08], "C2–Ru(s)": [2.19], "C6–Ru(s)": [2.21], "C8–Ru(s)": [1.98, 1.99, 2.12], "O9–Ru(s)": [2.09, 2.13]}, "own_bonds_Å": {"C1–C2": 1.45, "C2–H3": 1.09, "C2–C4": 1.45, "C4–C6": 1.42, "C6–H7": 1.1, "C6–C8": 1.44, "H5–O9": 1.06}, "bader_charge_e": -1.7, "bader_charges_e": {"C1": -0.48, "C2": -0.09, "H3": 0.07, "C4": -0.22, "H5": 0.53, "C6": -0.09, "H7": 0.06, "C8": -0.47, "O9": -1.01}, "work_function_eV": {"clean": 5.3, "with_it": 5.17}, "d_band_centre_of_the_bonded_atoms_when_clean_eV": -1.46, "largest_move_of_a_slab_atom_Å": 0.14, "wavenumbers_cm-1": "46i 166 211 243 317 324 428 433 457 493 506 539 565 682 776 795 851 925 1029 1080 1137 1209 1231 1255 2065 3024 3033", "structure_Å": "C1 0.00 0.00 1.34; C2 -1.14 -0.40 2.14; H3 -1.10 -1.32 2.74; C4 -2.29 0.47 2.30; H5 -4.07 0.24 2.21; C6 -2.22 1.89 2.17; H7 -2.94 2.52 2.71; C8 -1.24 2.48 1.30; O9 -4.96 0.16 1.64; Ru(s) 0.11 1.60 0.13; Ru(s) 1.41 -0.80 0.11; Ru(s) -1.36 -0.82 0.00; Ru(s) -2.67 1.58 0.02; Ru(s) -1.28 4.03 0.07; Ru(s) -5.34 1.54 0.06; Ru(s) -4.05 -0.77 0.00"}}, "run_times": ["a search for a fragment's poses with the learned potential PET-MAD (72 atoms): 224 s on 16 vCPUs (AMD EPYC).", "a search for a step's saddles with the learned potential PET-MAD (73 atoms): 1,221 s on 16 vCPUs (AMD EPYC).", "rev-vdW-DF2 search for a saddle and its ends in our DFT code, with the learned potential PET-MAD choosing the steps, 2 runs (73 atoms): 327 to 514 s each on 16 vCPUs (AMD EPYC).", "rev-vdW-DF2 relaxation of a slab in our DFT code (64 atoms): 29 s on 16 vCPUs (AMD EPYC).", "rev-vdW-DF2 single point on a slab in our DFT code, with a search for lower electronic states, 3 runs (64 to 73 atoms): 16 to 310 s each on 16 vCPUs (AMD EPYC).", "r²SCAN+rVV10 single point on a slab in our DFT code, with a search for lower electronic states, 2 runs (64 to 73 atoms): 127 to 130 s each on 16 vCPUs (AMD EPYC).", "optB88-vdW single point on a slab in our DFT code, with a search for lower electronic states, 2 runs (64 to 73 atoms): 32 to 37 s each on 16 vCPUs (AMD EPYC).", "RPBE single point on a slab in our DFT code, with a search for lower electronic states, 2 runs (64 to 73 atoms): 24 to 49 s each on 16 vCPUs (AMD EPYC).", "searches for saddles and their ends with a learned potential, and not DFT (73 atoms): 21 s on one shared H100.", "rev-vdW-DF2 force constants of an adsorbate by finite differences in our DFT code, 2 runs (73 atoms): 288 to 481 s each on 16 vCPUs (AMD EPYC)."]}